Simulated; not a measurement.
{"formula": "Ag8Ga2Al3", "space_group": "C2/m", "property": "optical response and colour of a metal", "method": {"name": "r²SCAN", "program": "dft", "known_error": "In our tests on 21 metals, its reflectance near 633 nm missed the measured one by 4 percentage points in the median, but by 19 to 28 in copper, TiN and AuAl₂, and in an earlier test by 38 in VN."}, "notes": ["The spectrum is that of independent particles, without local fields or spin–orbit coupling. The free electrons' damping isn't calculated, but taken as 0.1 eV. The transitions between bands are smeared by 0.1 eV, and their lifetimes, which would smooth peaks and dips, are left out.", "A reflectance is a flat surface's at normal incidence, and the colour is that of its mirror reflection in daylight. They and ε are means over polarisations. The film is free-standing and has that mean ε, and the sunlight is AM1.5G. The sphere is far smaller than the wavelength, and a value for a range is a mean over photon energy.", "r²SCAN puts the filled d bands of Ag too high, so any transitions from them begin too low, in a true metal by some tenths of an eV.", "The lowest plasmon is taken as the first energy at which ε₁ rises through zero with an ε₂ under 2, or under 5 if that zero is sharp. The strongest peak of energy loss can lie far higher. Over 8 eV ε₁ often grazes zero, so the plasmon can be many eV wide, and another zero could have counted. Its energy hasn't been tested against measurement."], "structure": {"cell": {"a": 11.495, "b": 7.604, "c": 5.301, "beta": 98.23}, "sites": [["Ag", "4i", 0.1907, 0, 0.3032], ["Ag", "4i", 0.409, 0, 0.6299], ["Ag", "8j", 0.12, 0.3121, 0.9155], ["Ga", "4i", 0.2043, 0, 0.7927], ["Al", "2a", 0, 0, 0], ["Al", "4h", 0, 0.1768, 0.5]], "relaxed_in": "r²SCAN", "starting_structure": "a calculated one from the Alexandria database"}, "values": {"unscreened_plasma_energy_of_free_electrons_eV": 4.75, "least_unscreened_plasma_energy_over_polarisations_eV": 4.46, "polarisation_of_plasmon_and_onset": "in the direction in which the crystal conducts best", "lowest_plasmon_eV": 10.68, "interband_onset_eV": null, "reflectance_percent": {"450 nm": 68, "550 nm": 66, "633 nm": 66, "650 nm": 65}, "permittivity_at_633_nm": {"ε1": -11, "ε2": 26}, "interband_ε2": {"0.5 eV": 93, "0.75 eV": 60, "1 eV": 42, "1.25 eV": 39, "1.5 eV": 33, "2 eV": 25, "3 eV": 11, "5 eV": 3.6}, "plasmonic_quality_−ε1/ε2_at_633_nm": 0.4, "colour_CIELAB": {"L*": 85, "a*": 0, "b*": -1, "C*": 1}, "sunlight_absorbed_by_an_opaque_piece_percent": 31, "daylight_through_a_10_nm_film_percent": 18, "width_of_hyperbolic_range_eV": 0.0, "absorption_of_a_small_sphere_in_water_um2_per_um3": {"400 to 700 nm": 13, "700 to 1350 nm": 3.9}, "mean_interband_ε2_from_800_to_2500_nm": 50}, "ground_state": {"method": "r²SCAN", "program": "dft", "energy_above_hull_meV_per_atom": 81, "magnetic_order": "none"}, "notes_on_the_results": {"notes": ["The free electrons' plasma energy is 4.75 eV (5.2 at 21° from a, 4.6 at 13° from c and 4.5 along b). The plasmon is given for light polarised in the direction in which the crystal conducts best. With the transitions between bands, the lowest plasmon lies at 10.68 eV, where that polarisation's ε₁ rises through zero and ε₂, with the free electrons' part, is 1.6.", "For light polarised in the direction in which the crystal conducts best, the ε₂ of the transitions between bands is already over 1 at 0.3 eV, the lowest energy that is looked at, so no onset is given. A clear window, in which it stays under 1 just above the plasmon, is looked for only where the plasmon lies under 5 eV.", "At 633 nm, by axis, ε is −17 + 28i at 23° from c, −9.6 + 27i at 15° from a and −4.9 + 24i along b. Depending on the polarisation, the reflectance runs from 60 to 72%, a contrast of 11 points by the unrounded values.", "The absorption of a small sphere of it in water has no strong, clear peak between 0.5 and 5 eV, but rises to 146 μm² per μm³ by 5 eV. The sphere's plasmon needs ε₁ near −3.5 and a small ε₂."]}, "run_times": {"this_property": ["r²SCAN single point with independent-particle optics (13 atoms, 288 k-points, 163 bands, k·p interpolation between the k-points): 48 s on 16 vCPUs (AMD EPYC)."]}}